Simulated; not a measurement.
{"formula": "CaS", "space_group": "Fm-3m", "property": "point defect", "of": {"defect": "F on S's site"}, "method": {"name": "r²SCAN supercell at one k-point, searched from several starting structures in PBEsol, corrected for its size, and set against HSE06's band edges", "program": "VASP 6.6.1, with our DFT code for the band edges and the permittivity, and pydefect 0.10.1 for the correction", "known_error": "Twenty donors' levels were 0.15 eV from measured ones on average, but the seven deeper than 0.1 eV were 0.4 off and the worst 1.4; formation energies were 0.5 eV off for Schottky and Frenkel pairs, nearly all in halides, and a like calculation of neutral oxygen vacancies was 0.8 eV off."}, "notes": ["Charges from +1 to −1 were calculated, in a supercell of 54 atoms whose images lie 12.1 Å apart. There, at one mean-value k-point, away from Γ, VASP relaxed ten defect structures with PBEsol, and then, with r²SCAN, the best at each charge that the defect held. A relaxation stops, often at its first step in the second functional, once it is predicted to gain under 4 meV more in the first or 8 meV in the second, and that gain is counted. One that runs out of steps may have up to 50 meV left. The size correction (after Kumagai and Oba) uses a static permittivity of 10.8.", "The remaining notes are on the crystal's structure and ground state.", "The gap in r²SCAN is typically 20 to 30% too narrow, by our tests."], "caution": "Some of these results are doubtful; see the notes after them.", "structure": {"cell": {"a": 5.696}, "sites": [["Ca", "4a", 0, 0, 0], ["S", "4b", 0.5, 0.5, 0.5]], "relaxed_in": "r²SCAN", "starting_structure": "a measured one from the Crystallography Open Database"}, "values": {"host_band_gap_eV": 3.42, "stable_charges": [1, 0], "transition_levels": [{"charges": "+1/0", "above_valence_band_eV": 3.37, "below_conduction_band_eV": 0.05, "kind": "shallow donor"}], "formation_energy_with_fermi_level_at_valence_band_top_eV": {"+1": -2.12, "0": 1.25}, "formation_energy_with_fermi_level_in_mid_gap_eV": -0.41, "growth_for_these_energies": {"favours_the_defect": "most", "chemical_potentials_from_elements_at_0_K_eV": {"F": -6.37, "S": -4.92}, "in_equilibrium_with": ["elemental Ca", "solid CaF₂ from the Materials Project"]}}, "ground_state": {"method": "r²SCAN", "program": "our DFT code", "energy_above_hull_meV_per_atom": 0, "magnetic_order": "none"}, "notes_on_the_results": {"notes": ["Aligned by the mean electrostatic potential, HSE06's valence-band top lies 0.39 eV below r²SCAN's, and its conduction-band bottom 0.22 eV above r²SCAN's, whose gap is 2.80 eV with the supercell's settings. Unless it is said below, a deep level stays put while those edges move, so its depth changes by that edge's shift.", "The level (+1/0) is shallow: no deeper state of its electron was found by a search that began in PBEsol, and a hydrogen-like model with a calculated band mass of 0.42 free-electron masses binds it by roughly 0.049 eV.", "At a charge of +1, it has 3 Ca at 2.46 to 2.49 Å, where S had 6 Ca at 2.85 Å (of which 3 Ca are now 3.41 to 3.44 Å away), and lies 0.6 Å off the site.", "At a charge of −1 the extra electrons spread widely from each of the search's usual starting structures that settled in PBEsol, whose conduction band lies too low. So three distorted starting structures were relaxed again at a k-point where that band lies 0.29 eV higher. None gave a settled structure with those electrons localised in the gap. A DX centre isn't ruled out.", "F₂ is taken as no richer than at 1000 K and 1 bar, and all else is at 0 K. With the Fermi level less than 2.12 eV above the valence-band top its energy is below zero, so it would form until it had pushed the Fermi level back.", "Only the nearest neighbours are listed, so longer bonds may be left out. HSE06 often makes so wide a gap too narrow, by a few tenths of an eV or, in the widest, by over 2 eV, so levels may lie further from one edge or both than is given, and one just inside the true gap may be missed. The edges' error also passes into the formation energies of charged states, and of those with a shallow or localised carrier."]}, "run_times": {"this_property": ["Our DFT code, r²SCAN single point (2 atoms, 6×6×6 k-mesh): 4 s on 4 vCPUs (AMD EPYC).", "Our DFT code, HSE06 single point (2 atoms, 6×6×6 k-mesh): 4 s on 16 vCPUs (AMD EPYC).", "Our DFT code, r²SCAN single point with band energies (2 atoms, 7×7×7 k-mesh, bands at 4 k-points): 4 s on 4 vCPUs (AMD EPYC).", "Our DFT code, r²SCAN DFPT Γ-point phonons, permittivity and Born charges with their ground state (2 atoms, 6×6×6 k-mesh, further k-points of its own for the field's response): 8 s on 4 vCPUs (AMD EPYC).", "pydefect, finite-size charge corrections, 8 runs: 1 to 2 s each on 4 vCPUs, summing to 15 s.", "Its runs, timed or not, include those on the perfect crystal, and any on an element, but not those behind its hull of competing phases."]}}